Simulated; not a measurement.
{"formula": "La4Ir2Pd", "space_group": "C2/m", "property": "Mössbauer parameters", "of": {"nucleus": "193Ir"}, "method": {"name": "r²SCAN", "program": "dft", "known_error": "These runs use's own PAW data, which differ from the ground state's."}, "notes": ["Spin–orbit coupling is left out, which can move the gradients at and beside Ir. In our tests it moved some heavy elements' by next to nothing, and Bi's in Bi₂Se₃ by over half."], "structure": {"cell": {"a": 14.674, "b": 4.378, "c": 7.429, "beta": 120.14}, "sites": [["La", "4i", 0.1431, 0, 0.7962], ["La", "4i", 0.3727, 0, 0.6886], ["Ir", "4i", 0.2331, 0, 0.2344], ["Pd", "2a", 0, 0, 0]], "relaxed_in": "r²SCAN", "starting_structure": "a calculated one from the Alexandria database"}, "values": {"sites": {"Ir": {"isomer_shift_mm_per_s": 3.35, "quadrupole_splitting_mm_per_s": -3.56, "Vzz_1e21_V_per_m2": -22.9, "asymmetry": 0.2, "Vzz_axis": "towards a neighbouring Pd"}}}, "ground_state": {"method": "r²SCAN", "program": "dft", "energy_above_hull_meV_per_atom": 20, "magnetic_order": "none"}, "notes_on_the_results": {"notes": ["The parameters are for atoms at rest. Velocities are for the γ ray of 73 keV. The splitting has the sign of eQVzz, for the ground level's tabulated quadrupole moment Q of +751 mb (Stone, IAEA, INDC(NDS)-0833, 2021).", "By Löwdin's projections in the DFT code, Ir's d orbitals hold 8.12 electrons, and dxy + dx²−y² − (dxz + dyz)/2 − dz² is +0.01, with z along the axis of Vzz. These counts move charge from anions to cations, so they compare only between sites with like neighbours, and to about 0.03 electron. A positive imbalance makes Vzz more positive, but uneven p orbitals, which aren't counted, often outweigh it.", "The isomer shift is against Ir metal, from the density at the nucleus by a straight line that is fitted to the measured shifts of 7 sites. So few sites make the known error itself unsure, and five of them are complex ions, which we calculated in salts of our own choice."]}, "run_times": {"this_property": ["r²SCAN single point with electric field gradients (7 atoms, 1,920 k-points): 86 s on 16 vCPUs (Intel Xeon).", "r²SCAN single point with electric field gradients on a coarser k-mesh as a check (7 atoms, 960 k-points): 2.6 min on 4 vCPUs (Intel Xeon).", "r²SCAN single point (7 atoms, 480 k-points): 16 s on 16 vCPUs (AMD EPYC).", "Together these used 38 vCPU-minutes."]}}